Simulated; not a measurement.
{"formula": "FeTa2O6", "space_group": "P4_2/mnm", "property": "dielectric response", "method": {"name": "r²SCAN+U (U = 2.5 eV on Fe) finite displacements for the vibrations and the Born charges, by forces and Berry phases, and HSE06 perturbation theory for the electronic permittivity, at 0 K, in its magnetic order and averaged over that order's domains", "program": "dft", "known_error": "In our tests of this method on magnetic insulators in which HSE06 gave a value, most of them with a U, the electronic permittivity was typically 5% from the measured one (12 crystals, whose mean errors reached 10%), and the static one typically 7% (15, many measured at room temperature, whose mean errors reached 21%)."}, "notes": ["The indices and the reflectance, at normal incidence, hold well below the gap and above the vibrations, and the polarisability is by Clausius and Mossotti's relation. A single permittivity is a mean over directions, and the single index and the reflectance follow from the mean electronic permittivity. The principal indices are listed lowest first, and the birefringence is their spread.", "Tensors have x along a and y in the plane of a and b, and a Born tensor is that of the atom at its site's listed position, with a row for each direction of the field. An element's sites are numbered in the structure's order.", "The listed frequencies are harmonic, at Γ and transverse, with each degenerate set given once. Stability away from Γ wasn't calculated.", "The values leave out spin–orbit coupling.", "The remaining notes are on the crystal's structure and ground state.", "In our tests on oxides, the gap in r²SCAN with a U missed measured ones by 0.5 eV on average, and was about as often too wide as too narrow.", "r²SCAN+U can choose the wrong magnetic order, or give one to a crystal that really has none."], "caution": "Some of these results are doubtful; see the notes after them.", "structure": {"cell": {"a": 4.77, "c": 9.203}, "sites": [["Fe", "2a", 0, 0, 0], ["Ta", "4e", 0, 0, 0.3307], ["O", "4f", 0.3116, 0.3116, 0], ["O", "8j", 0.2932, 0.2932, 0.32]], "relaxed_in": "r²SCAN+U (U = 2.5 eV on Fe)", "starting_structure": "a measured one from the Crystallography Open Database"}, "values": {"static_permittivity": 32.2, "electronic_permittivity": 4.86, "ionic_permittivity": 27.3, "refractive_index": 2.21, "principal_refractive_indices": [2.173, 2.173, 2.269], "birefringence": 0.096, "reflectance_below_the_gap": 0.141, "electronic_polarisability_Å3_per_formula_unit": 14.1, "static_permittivity_tensor": [[33.3, 0, 0], [0, 33.3, 0], [0, 0, 29.8]], "electronic_permittivity_tensor": [[4.72, 0, 0], [0, 4.72, 0], [0, 0, 5.15]], "born_charges_e": [{"site": "Fe", "mean": 2.38, "tensor": [[2.54, 0.59, 0], [0.59, 2.54, 0], [0, 0, 2.06]]}, {"site": "Ta", "mean": 7.38, "tensor": [[7.15, 0.84, 0], [0.84, 7.15, 0], [0, 0, 7.85]]}, {"site": "O1", "mean": -2.73, "tensor": [[-2.1, -0.86, 0], [-0.86, -2.1, 0], [0, 0, -3.98]]}, {"site": "O2", "mean": -2.92, "tensor": [[-3.16, -1.81, 0.84], [-1.81, -3.16, 0.84], [0.59, 0.59, -2.45]]}], "infrared_active_frequencies_cm-1": [125, 193, 213, 224, 244, 281, 302, 423, 489, 537, 573, 867], "permittivity_that_each_adds": [1.17, 0.16, 14.7, 0.19, 0.13, 7.85, 0.02, 0.08, 1.54, 0.18, 1.33, 0.01], "other_optical_frequencies_cm-1": [36, 116, 127, 173, 178, 204, 216, 226, 230, 234, 308, 402, 407, 411, 431, 449, 455, 509, 577, 622, 634, 664, 665, 683, 890], "highest_polar_longitudinal_frequency_cm-1": 876}, "measured": ["Measured: refractive index 2.27 (tapiolite, at 671 nm)."], "ground_state": {"method": "r²SCAN+U", "program": "dft", "energy_above_hull_meV_per_atom": 0, "magnetic_order": "antiferromagnetic"}, "notes_on_the_results": {"notes": ["Perturbation theory here doesn't take r²SCAN with spin, so the electronic permittivity is HSE06's, on the same structure. The field's k-mesh was a little too coarse. So HSE06's response is corrected by half of the change that PBEsol+U shows from that mesh to a converged one, since HSE06's electronic permittivity changed by about that share in our tests. Uncorrected, the mean electronic permittivity is 4.81.", "Of the 27.3 that the ions add to the mean permittivity, 14.7 comes from the vibration at 213 cm⁻¹ (kinetic energy 73% O and 26% Ta) and 7.85 from that at 281 cm⁻¹ (80% O and 13% Ta). The lowest vibration that adds 0.1 or more is at 125 cm⁻¹ (60% Fe and 32% Ta), and adds 1.17. The polar vibrations' mean frequency, weighted by what each adds and taken over inverse squares, is 229 cm⁻¹.", "The lowest optical vibration's kinetic energy is 99% Ta, and the highest one's 99% O.", "The structure's symmetry forbids piezoelectricity.", "For comparison, the crystal was relaxed again and calculated wholly in PBEsol, with a U of 3.5 eV on Fe. Its volume there is 0.5% smaller. That gives a mean electronic permittivity of 5.83 and a static one of 34.0, with the lowest vibration at 40 cm⁻¹. That relaxation, and any run in PBEsol with phonons or Berry phases, count in this record's times, but not in its values."]}, "run_times": {"this_property": ["r²SCAN+U finite-difference Γ-point phonons with their ground state (36 atoms, 32 k-points, spin-polarised): 47 min on 16 vCPUs (AMD EPYC).", "r²SCAN+U single point with Berry-phase polarisation, 31 runs (36 atoms, 72 k-points, spin-polarised): 2.9 to 13 min each on 16 vCPUs, summing to 2.8 h.", "HSE06 single point (36 atoms, 12 k-points, spin-polarised): 7.5 min on 16 vCPUs (AMD EPYC).", "HSE06 DFPT permittivity and Born charges with their ground state (36 atoms, 12 k-points, spin-polarised): 51 min on 32 vCPUs (Intel Xeon).", "PBEsol+U single point, 2 runs (36 atoms, 24 k-points, spin-polarised): 78 to 84 s each on 4 vCPUs (Intel Xeon).", "PBEsol+U single point, 2 runs (36 atoms, 90 k-points, spin-polarised): 20 to 42 s each on 16 vCPUs (AMD EPYC).", "PBEsol+U search for the lowest filling of the orbitals (36 atoms, 12 k-points, spin-polarised, light settings): 3.4 min on 4 vCPUs (Intel Xeon).", "PBEsol+U single point with band energies, 4 runs (36 atoms, 90 k-points, spin-polarised): from 70 s (bands at 29 k-points) to 2.4 min (bands at 56 k-points) on 16 vCPUs, summing to 6.6 min.", "PBEsol+U DFPT permittivity and Born charges with their ground state, 2 runs (36 atoms, spin-polarised): 6.1 min (12 k-points) and 16 min (32 k-points, 32-point k-mesh for the field's response in a reduced basis) on 16 vCPUs (Intel Xeon).", "PBEsol+U relaxation (36 atoms, 24 k-points, spin-polarised, 6 steps): 93 s on 16 vCPUs (Intel Xeon).", "PBEsol+U DFPT Γ-point phonons, permittivity and Born charges with their ground state (36 atoms, 32 k-points, 32-point k-mesh for the field's response in a reduced basis, spin-polarised): 70 min on 16 vCPUs (AMD EPYC).", "Together these used 114 vCPU-hours."]}}